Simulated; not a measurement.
{"formula": "IrP3O9", "space_group": "P-1", "property": "point defect", "of": {"defect": "F on O's site", "site": ["O", "2i", 0.0904, 0.2688, 0.1003]}, "method": {"name": "r²SCAN supercell at one k-point, searched from several starting structures in PBEsol, corrected for its size, and set against HSE06's band edges", "program": "VASP 6.6.1, with our DFT code for the band edges and the permittivity, and pydefect 0.10.1 for the correction", "known_error": "Twenty donors' levels were 0.15 eV from measured ones on average, but the seven deeper than 0.1 eV were 0.4 off and the worst 1.4; formation energies were 0.5 eV off for Schottky and Frenkel pairs, nearly all in halides, and a like calculation of neutral oxygen vacancies was 0.8 eV off."}, "notes": ["The band edges are HSE06's, by our DFT code, 4.2 eV apart. Aligned by the mean electrostatic potential, HSE06's valence-band top lies 0.95 eV below r²SCAN's, and its conduction-band bottom 0.57 eV above r²SCAN's, whose gap is 2.71 eV with the supercell's settings. These values leave out spin–orbit coupling, which narrows the ground state's gap by 0.15 eV. Unless it is said below, a deep level stays put while those edges move, so its depth changes by that edge's shift.", "Only the nearest neighbours are listed, so longer bonds may be left out.", "The remaining notes are on the crystal's structure and ground state.", "In our tests on compounds of Rh, Ir, Pd, Pt or Au with oxygen or a halogen, the gap in r²SCAN was typically 30 to 50% narrower than HSE06's, which may itself be too wide.", "With spin–orbit coupling a gap in r²SCAN is usually too narrow, so it needn't be nearer the real one than the gap without."], "caution": "Some of these results are doubtful; see the notes after them.", "values": {"stable_charges": null, "transition_levels": null, "formation_energy_with_fermi_level_at_valence_band_top_eV": null, "formation_energy_with_fermi_level_in_mid_gap_eV": null}, "structure": {"cell": {"a": 5.012, "b": 7.053, "c": 10.382, "alpha": 98.48, "beta": 92.13, "gamma": 92.15}, "sites": [["Ir", "1a", 0, 0, 0], ["Ir", "1g", 0, 0.5, 0.5], ["P", "2i", 0.2363, 0.3076, 0.2303], ["P", "2i", 0.4767, 0.0478, 0.8202], ["P", "2i", 0.4997, 0.3349, 0.6411], ["O", "2i", 0.0858, 0.2925, 0.3505], ["O", "2i", 0.0904, 0.2688, 0.1003], ["O", "2i", 0.1873, 0.0789, 0.8429], ["O", "2i", 0.2042, 0.3538, 0.6254], ["O", "2i", 0.3297, 0.8779, 0.0689], ["O", "2i", 0.3385, 0.6613, 0.4769], ["O", "2i", 0.3807, 0.5133, 0.2387], ["O", "2i", 0.452, 0.8608, 0.3062], ["O", "2i", 0.485, 0.1721, 0.2305]], "relaxed_in": "r²SCAN", "starting_structure": "a calculated one from the Materials Project"}, "ground_state": {"method": "r²SCAN", "program": "our DFT code", "energy_above_hull_meV_per_atom": 0, "magnetic_order": "none"}, "notes_on_the_results": {"notes": ["Charges from +1 to −3 were calculated, in a supercell of 104 atoms whose images lie 11.7 Å apart. There, at one mean-value k-point, away from Γ, VASP relaxed 22 defect structures with PBEsol, and then, with r²SCAN, the best at each charge that the defect held. A relaxation stops, often at its first step in the second functional, once it is predicted to gain under 4 meV more in the first or 8 meV in the second, and that gain is counted. One that runs out of steps may have up to 50 meV left. The size correction (after Kumagai and Oba) uses a static permittivity of 4.5 to 4.6 by axis. Of three sites it is on the one that is lowest at a charge of +1, by 0.01 and 0.87 eV in PBEsol. Its other charges were started only there, and on another site its levels may differ. Of the nine sites that O has, only three were calculated.", "The defect's levels aren't settled, since at a charge of −1 and −3 a run didn't finish or didn't settle.", "The study goes on without counting those runs of the defect, so none of the numbers below is settled. As the Fermi level rises through the gap, the defect's charge goes from +1 to −1, then −2. (+1/−1) lies 1.29 eV above the valence-band top and 2.95 eV below the conduction-band bottom. It takes more than one electron at once (negative U), and there the charge 0 lies 0.32 eV higher. (−1/−2) lies 4.01 eV above the valence-band top and 0.22 eV below the conduction-band bottom. A missing state could only deepen the donor level.", "At a charge of +1, it has 1 P at 1.58 Å and 1 Ir at 2.25 Å, where O had 1 P at 1.50 Å and 1 Ir at 2.05 Å. At a charge of −1, it has 1 P at 1.62 Å, where O had 1 P at 1.50 Å and 1 Ir at 2.05 Å (of which 1 Ir is now 2.93 Å away), and lies 1.4 Å off the site. At a charge of −2, with one unpaired electron and 66% of the atoms' spin on one Ir, it has 1 P at 1.61 Å, where O had 1 P at 1.50 Å and 1 Ir at 2.05 Å (of which 1 Ir is now 3.09 Å away), and lies 1.7 Å off the site, and one P atom has moved 0.8 Å towards the defect's site.", "Formation energy, not settled: 1.25 eV with the Fermi level in mid-gap (0.80 eV at the valence-band top and −1.09 eV at the conduction-band bottom), under the conditions of growth that favour the defect most, with chemical potentials, counted from the elements at 0 K, of −2.94 eV for F and −2.00 eV for O, in equilibrium with elemental Ir, solid P₂O₅ from the Materials Project and solid P₂O₃F₄ from the Materials Project. Where the energy is below zero, the defect would form until it had moved the Fermi level.", "At a charge of +1 the defect can capture an electron from the conduction-band bottom, which frees 2.63 eV. Its luminescence isn't settled, since its levels aren't, so these numbers are only for information. The atoms then move, by 5.4 amu^½ Å in mass-weighted distance, and give 1.44 eV to phonons, so the emission peaks at 1.19 eV. Of that relaxation, 0.21 eV is the correction for the cell's size, mostly for the ions' polarisation beyond it. The motion and its forces are only those within the cell. By the forces that set off that motion, the phonons' mean energy is 61 meV, and so the Huang–Rhys factor is 24. That makes the band 0.70 eV wide at half its height in the cold, and 0.77 eV at 300 K. The two states' parabolas cross 0.24 eV up, which is the classical barrier to capture without light. Any error in HSE06's gap passes into these energies. This capture is at the level (+1/0), 1.60 eV above the valence-band top and 2.63 eV below the conduction-band bottom. That isn't among the levels above, since the state at a charge of 0 misses being stable by 0.32 eV where it comes nearest. In that state, with one unpaired electron and 85% of the atoms' spin on one Ir, it has 1 P at 1.53 Å, where O had 1 P at 1.50 Å and 1 Ir at 2.05 Å (of which 1 Ir is now 2.74 Å away), and lies 0.7 Å off the site.", "At a charge of −1 and −3 at least one starting structure didn't settle, or rearranged the whole cell, and is left out. That near the conduction-band bottom, and at so high a charge, (−1/−2) may not lie in the gap at all, given the error of the correction for the cell's size."]}, "run_times": {"this_property": ["Our DFT code, r²SCAN single point (26 atoms, 30 k-points): 19 s on 4 vCPUs (AMD EPYC).", "Our DFT code, HSE06 single point with band energies (26 atoms, 30 k-points, bands at 6 k-points): 3.2 min on 16 vCPUs (AMD EPYC).", "Our DFT code, r²SCAN single point with band energies (26 atoms, 64 k-points, bands at 4 k-points): 11 s on 16 vCPUs (AMD EPYC).", "Our DFT code, r²SCAN DFPT Γ-point phonons, permittivity and Born charges with their ground state (26 atoms, 48 k-points, further k-points of its own for the field's response): 98 s on 16 vCPUs (AMD EPYC).", "pydefect, finite-size charge corrections, 19 runs: 2 to 3 s each on 4 vCPUs, summing to 45 s.", "Its runs, timed or not, include those on the perfect crystal, and any on an element, but not those behind its hull of competing phases."]}}